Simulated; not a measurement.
{"formula": "AgNbO3", "space_group": "R-3", "property": "orbital make-up of the electronic states", "method": {"name": "r²SCAN, with Löwdin's projections of the states", "program": "our DFT code", "known_error": "In our tests on 61 crystals, our DFT code and VASP agreed within 0.05 eV on a centre and 1 point on a share nine times in ten, but another choice of orbitals often changes a share by 10 to 60% of itself, and typically moves a centre by 0.1 eV, or by 0.3 for an early metal's d and 0.7 for a metal's p."}, "notes": ["Our DFT code projects the states on free atoms' orbitals, made orthogonal by Löwdin's method, and our own script averages over energy, so counts and shares are approximate.", "A shell's centre is the mean energy of the middle 80% of its filled states, over all its element's atoms, and its marks are the means around their 10% and 90% points. Its count includes its share of the bonds, so a formally empty shell has one too.", "What a shell has below the lowest energy that is counted, as in the 2s bands of N, O and F, is left out, so its count can be short.", "Energies are from the valence-band top, and states are counted down to −12 eV. A shell may have gaps between its marks, so its centre is a mean and needn't be a level. Weight in a distant band can pull a mark far out, and the centre too.", "The shares of the highest filled and the lowest empty state are means over any states that are degenerate with them. Those within 0.3 eV can differ, since a flatter band nearby can outweigh that state.", "The rest of the states lies in shells that aren't named, such as most elements' outer s, or in no orbital, as between the atoms. At the lowest empty state it is so large that the named shells are a poor description. Most metals' empty p shells aren't projected on, so their neighbours' counts and shares take in part of that weight.", "The remaining notes are on the crystal's structure and ground state.", "r²SCAN puts Cu's and Ag's filled d levels too high, so such a compound's gap is typically 0.8 to 1.5 eV too narrow, and can close."], "values": {"filled_shells": {"Ag 4d": {"electrons_per_atom": 9.9, "centre_eV": -1.31, "lower_mark_eV": -3.3, "upper_mark_eV": -0.3}, "Nb 4d": {"electrons_per_atom": 2.5, "centre_eV": -4.5, "lower_mark_eV": -5.6, "upper_mark_eV": -1.6}, "O 2p": {"electrons_per_atom": 4.9, "centre_eV": -3.33, "lower_mark_eV": -5.3, "upper_mark_eV": -1.1}}, "shares_within_0.3_eV_of_the_valence_band_top_percent": {"Ag 4d": 61, "O 2p": 33, "Nb 4d": 3, "the rest": 3}, "shares_within_0.3_eV_of_the_conduction_band_bottom_percent": {"Nb 4d": 53, "O 2p": 10, "Ag 4d": 1, "the rest": 36}, "shares_of_the_highest_filled_state_percent": {"Ag 4d": 59, "O 2p": 36, "Nb 4d": 2, "the rest": 3}, "shares_of_the_lowest_empty_state_percent": {"Nb 4d": 36, "O 2p": 9, "Ag 4d": 1, "the rest": 55}}, "structure": {"cell": {"a": 5.358, "c": 16.283}, "sites": [["Ag", "6c", 0, 0, 0.1406], ["Nb", "6c", 0, 0, 0.3496], ["O", "18f", 0.0105, 0.3961, 0.9315]], "relaxed_in": "r²SCAN", "starting_structure": "a calculated one from the Open Quantum Materials Database"}, "ground_state": {"method": "r²SCAN", "program": "our DFT code", "energy_above_hull_meV_per_atom": 11, "magnetic_order": "none"}, "notes_on_the_results": {"notes": ["The remaining notes are on the crystal's structure and ground state.", "The crystal lies 11 meV per atom above another structure of this formula, one built by analogy in space group C2/m."]}, "run_times": {"this_property": ["Our DFT code, r²SCAN single point with density of states (10 atoms, 6×6×6 k-mesh, 13×13×13 k-mesh for the density of states): 13 s on 16 vCPUs (AMD EPYC)."]}}